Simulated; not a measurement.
{"fragment": "Mo((CH3)3CN)(N(CH3)2)2", "formula": "MoC8H21N3", "face": "Mo(321)", "about": "Part of a network of reactions for the thermal atomic layer deposition of Mo on itself. The slab was cut from the crystal at rev-vdW-DF2's lattice (a = 3.149 Å), and is 8.2 Å thick, with its lowest 45% of atoms held. It has narrow (110) terraces, between close-packed steps. In rev-vdW-DF2's tests of this slab with Cl, CO and an adatom, a finer k-mesh than the energies' moved an energy of adsorption by up to 0.02 eV (0.9%), a wider cell (where the site was the same) by 0.010 eV (0.5%), and more held layers by 0.007 eV (0.4%), where the percentages are of those energies' mean size.", "method": "Plane-wave PAW DFT. rev-vdW-DF2 made the structures and vibrations, from starts that learned potentials proposed, and r²SCAN+rVV10, optB88-vdW and RPBE are single points on those structures. optB88-vdW is close kin to rev-vdW-DF2, so their agreement shows little, and RPBE has no dispersion, so it binds large fragments too weakly. A star marks what is adsorbed. Each fragment is alone in its cell on a clean face, where a film that grows is crowded and rough. Energies are electronic, with no zero-point energy unless they say so. The slab is Mo99, with its lowest 45 atoms held, in a cell of 1.67 nm² by 27.5 Å, with a dipole correction. Its k-mesh is 2×2 shifted for structures and 2×2 shifted for energies, which are extrapolated from a Gaussian smearing of 0.2 eV. Each energy had a search for lower electronic states. rev-vdW-DF2's also tested for a magnet, and the other methods have spin only where it found one. Free molecules and solids were relaxed in rev-vdW-DF2 too, in cells and meshes of their own, and each method has one cutoff for them and the slab. Atoms count as bonded within 1.22 times the sum of their covalent radii plus 0.1 Å, and hollows of different stacking aren't told apart. Wavenumbers are with the slab held still, so by the reduced mass the stretch of a bond to one of its atoms is too low, by up to about half where that atom is much the lighter.", "search": "The learned potential PET-MAD relaxed 112 starts, which were made by docking it at random sites. It then tried 96 changes to the lowest. Another learned potential relaxed 144 more starts. DFT relaxed 4 of the proposed structures.", "known_errors": ["Against 9 binding energies of H, O and small molecules on Ru, Rh and Ir, derived from measurements, the mean absolute error was 0.33 eV (29% of the mean size) in rev-vdW-DF2, 0.49 (43%) in r²SCAN+rVV10, 0.33 (29%) in optB88-vdW and 0.29 (25%) in RPBE. In rev-vdW-DF2, all of them were too strong. RPBE's error is mostly that of NH₃ and two alkanes, which it binds too weakly or not at all. In rev-vdW-DF2, 7 differences between them of over 0.2 eV (0.61 on average) were 25% off, and 100% had the right sign. So rev-vdW-DF2 missed our pass mark (0.2 eV and 25%, with differences under 50% off and 85% right in sign). Trends between faces are barely tested. No measured case had a halogen, a precursor or a large ligand, or was on Mo or a compound.", "In all 26 whole reactions that were checked against tabulated enthalpies (of metal halides, carbonyls and RuO₄), all four methods put the way from the gaseous precursor to the film too far uphill, by a mean 1.6 to 1.9 eV a molecule (47% to 57% of the mean size). Their spread doesn't show this error, and how it's shared among the steps is unknown.", "A random 75 early fragments were searched again, about three times as hard and from another seed. In rev-vdW-DF2 that found a state over 0.1 eV lower (3% of a mean formation energy) in 6 of them, by at most 0.8 eV. The larger ones among them had had about 50 to 65 starts on PET-MAD, where later ones have 112."], "first_starts_that_became_something_else_on_PET-MAD": {"Mo((CH3)3CN)(N(CH3)2)* + N(CH3)2*": 4, "Mo(N(CH3)2)2* + (CH3)3CN*": 2}, "formation_energy_eV": {"reaction": "Mo(solid) + 8 CH4(g) + 3 NH3(g) → Mo((CH3)3CN)(N(CH3)2)2* + 10 H2(g)", "rev-vdW-DF2": 2.98, "r²SCAN+rVV10": 3.46, "optB88-vdW": 2.71, "RPBE": 7.54, "range": "4.83 eV, 116% of their mean size (0.75 eV without RPBE)", "signs": "agree"}, "in_rev-vdW-DF2": {"bonded": "Mo to 6 Mo; N to 2 Mo; N to 1 Mo (×2)", "bonds_to_the_slab_Å": {"Mo1–Mo(s)": [2.63, 2.67, 2.69, 3.05, 3.2, 3.35], "N15–Mo(s)": [2.08, 2.13], "N20–Mo(s)": [2.23], "N29–Mo(s)": [2.23]}, "own_bonds_Å": {"C2–C6": 1.54, "C6–C7": 1.53, "C6–C11": 1.53, "Mo1–N15": 2.1, "C6–N15": 1.5, "Mo1–N20": 2.14, "C16–N20": 1.47, "N20–C21": 1.47, "Mo1–N29": 2.2, "C25–N29": 1.48, "N29–C30": 1.47}, "bader_charge_e": -1.18, "bader_charges_e": {"Mo1": 0.94, "C2": -0.0, "C6": 0.33, "C7": 0.0, "C11": 0.0, "N15": -1.26, "C16": 0.27, "N20": -1.09, "C21": 0.31, "C25": 0.28, "N29": -1.08, "C30": 0.29}, "work_function_eV": {"clean": 4.46, "with_it": 3.56}, "d_band_centre_of_the_bonded_atoms_when_clean_eV": -0.19, "largest_move_of_a_slab_atom_Å": 0.24, "wavenumbers_cm-1": "50 59 71 81 88 104 123 138 155 160 165 180 190 213 217 219 219 227 246 269 270 279 282 290 311 352 362 374 412 425 473 505 519 526 547 752 881 893 894 898 903 923 983 986 1001 1005 1043 1055 1073 1080 1102 1104 1150 1166 1169 1199 1202 1334 1338 1350 1358 1365 1371 1380 1384 1395 1396 1404 1413 1415 1417 1421 1423 1428 1439 1444 1445 1450 2692 2806 2836 2842 2870 2872 2884 2888 2908 2911 2921 2926 2927 2954 2973 2975 2976 2987 2993 3000 3006", "poses_and_their_eV_above_it_on_the_structures_mesh": [["Mo to 6 Mo; N to 2 Mo; N to 1 Mo (×2)", 0.0], ["Mo to 6 Mo; N to 1 Mo (×3); C to 1 Mo", 0.14], ["Mo to 5 Mo; C to 1 Mo (×2); N to 1 Mo (×3)", 0.18]], "structure_Å": "Mo1 0.00 0.00 1.00; C2 0.71 -0.98 3.85; H3 0.84 -1.23 4.92; H4 1.35 -0.11 3.63; H5 -0.34 -0.70 3.71; C6 1.10 -2.18 2.97; C7 0.25 -3.40 3.33; H8 0.41 -3.70 4.37; H9 -0.82 -3.19 3.19; H10 0.52 -4.26 2.69; C11 2.58 -2.51 3.19; H12 2.76 -2.76 4.25; H13 2.89 -3.37 2.57; H14 3.22 -1.65 2.93; N15 0.89 -1.82 1.53; C16 2.20 1.96 1.98; H17 2.79 1.18 1.48; H18 2.65 2.96 1.72; H19 2.31 1.85 3.08; N20 0.79 1.90 1.58; C21 0.09 2.80 2.52; H22 -0.94 3.00 2.19; H23 0.04 2.37 3.54; H24 0.62 3.77 2.58; C25 -2.64 -1.17 2.09; H26 -3.74 -1.21 1.94; H27 -2.20 -2.00 1.52; H28 -2.44 -1.33 3.17; N29 -2.10 0.13 1.64; C30 -2.71 1.10 2.57; H31 -2.56 2.14 2.22; H32 -3.80 0.93 2.63; H33 -2.30 1.02 3.59; Mo(s) -0.13 -0.84 -1.49; Mo(s) 2.25 0.51 -1.43; Mo(s) -2.11 0.67 -0.52; Mo(s) 0.27 2.14 -0.57; Mo(s) 0.03 -3.07 0.10; Mo(s) 2.42 -1.60 0.06"}, "run_times": ["a search for a fragment's poses with the learned potential PET-MAD (132 atoms): 1,114 s on 16 vCPUs (AMD EPYC).", "relaxations with a learned potential, and not DFT (132 atoms): 39 s on one shared H100.", "rev-vdW-DF2 relaxation of a slab, 5 runs (99 to 132 atoms): 82 to 903 s each on 16 vCPUs (AMD EPYC, Intel Xeon).", "rev-vdW-DF2 single point on a slab, with a search for lower electronic states, 3 runs (99 to 132 atoms): 55 to 1,167 s each on 16 vCPUs (AMD EPYC).", "r²SCAN+rVV10 single point on a slab, with a search for lower electronic states, 2 runs (99 to 132 atoms): 239 to 1,149 s each on 16 vCPUs (AMD EPYC, Intel Xeon).", "optB88-vdW single point on a slab, with a search for lower electronic states, 2 runs (99 to 132 atoms): 68 to 105 s each on 16 vCPUs (AMD EPYC).", "RPBE single point on a slab, with a search for lower electronic states, 2 runs (99 to 132 atoms): 40 to 111 s each on 16 vCPUs (AMD EPYC, Intel Xeon).", "rev-vdW-DF2 force constants of an adsorbate by finite differences in the DFT code, 6 runs (132 atoms): 1,193 to 4,595 s each on 16 vCPUs (AMD EPYC, Intel Xeon)."]}